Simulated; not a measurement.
{"formula": "KMgCrTe3", "space_group": "P2_1/m", "property": "electric field gradients and quadrupole couplings", "method": {"name": "r²SCAN+rVV10", "program": "dft", "known_error": "In our tests on 74 crystals, none a known magnet or with a U, 83 quadrupole couplings lay typically 10% from the measured ones, but small ones can be far off, and in four salts with nearly degenerate d orbitals Fe's Mössbauer splittings were mostly 1.6 to 3 times too large."}, "notes": ["The gradients are for atoms at rest. Vzz is the tensor's principal value of largest size. A coupling is the size of eQVzz/h, for the isotope's tabulated quadrupole moment Q (Stone, IAEA, INDC(NDS)-0833, 2021). A site's number counts its element's sites in the structure's order.", "Spin–orbit coupling is left out, which can move the gradients at and beside Te. In our tests it moved some heavy elements' by next to nothing, and Bi's in Bi₂Se₃ by over half.", "The gradients are those of the magnetic state, whose order, uneven filling of the orbitals or slight distortion can give a site a gradient or an asymmetry that the structure's symmetry forbids. Where it makes a site's atoms differ, the largest is given. An NQR line leaves out the hyperfine field of that order, which would split it.", "The remaining notes are on the crystal's structure and ground state.", "Without a U, the gap in r²SCAN+rVV10 of a compound with moments on an open d shell can be several times too narrow.", "With spin–orbit coupling a gap in r²SCAN+rVV10 is usually too narrow, so it needn't be nearer the real one than the gap without.", "r²SCAN+rVV10 can choose the wrong magnetic order, or give one to a crystal that really has none."], "caution": "Some of these results are doubtful; see the notes after them.", "values": {"sites": {"K": {"Vzz_1e21_V_per_m2": 0.32, "asymmetry": 0.68, "isotope": "39K", "quadrupole_coupling_size_MHz": 0.46, "highest_NQR_line_MHz": 0.247}, "Mg": {"Vzz_1e21_V_per_m2": -0.91, "asymmetry": 0.34, "Vzz_axis": "towards a neighbouring Te", "isotope": "25Mg", "quadrupole_coupling_size_MHz": 4.4, "highest_NQR_line_MHz": 1.29}, "Cr": {"Vzz_1e21_V_per_m2": 2.23, "asymmetry": 0.19, "isotope": "53Cr", "quadrupole_coupling_size_MHz": 8.08, "highest_NQR_line_MHz": 4.06}, "Te1": {"Vzz_1e21_V_per_m2": -8.81, "asymmetry": 0.86}, "Te2": {"Vzz_1e21_V_per_m2": -10.8, "asymmetry": 0.7}, "Te3": {"Vzz_1e21_V_per_m2": -10.8, "asymmetry": 0.63}}}, "structure": {"cell": {"a": 8.793, "b": 4.23, "c": 10.476, "beta": 109.87}, "sites": [["K", "2e", 0.2314, 0.25, 0.2553], ["Mg", "2e", 0.0872, 0.25, 0.6186], ["Cr", "2e", 0.6739, 0.25, 0.1375], ["Te", "2e", 0.1179, 0.25, 0.8825], ["Te", "2e", 0.5312, 0.25, 0.8643], ["Te", "2e", 0.754, 0.25, 0.4488]], "relaxed_in": "r²SCAN+rVV10", "starting_structure": "a calculated one from the Alexandria database"}, "ground_state": {"method": "r²SCAN+rVV10", "program": "dft", "energy_above_hull_meV_per_atom": 46, "magnetic_order": "ferromagnetic", "kind_of_order_is_decided_in_this_method": false}, "notes_on_the_results": {"notes": ["Where the asymmetry is near 1, Vzz's sign and axis say little.", "The remaining notes are on the crystal's structure and ground state.", "The magnetic order is undecided, since the lowest states are too close to rank with confidence.", "The gap depends on the order: in r²SCAN+rVV10 and on the same k-points, another state, with opposed spins and no net moment, has a gap that is 0.09 eV wider."]}, "run_times": {"this_property": ["r²SCAN+rVV10 single point with electric field gradients (12 atoms, 120 k-points, spin-polarised): 40 s on 16 vCPUs (Intel Xeon)."]}}